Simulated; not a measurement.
{"fragment": "OH", "formula": "HO", "covered_by": "F*, 10 in the cell, or 9.9 a nm²", "face": "Rh(111)", "about": "Part of a network of reactions for the thermal atomic layer deposition of Rh on itself. The slab was cut from the crystal at rev-vdW-DF2's lattice (a = 3.811 Å), and is 6.6 Å thick, with its lowest 50% of atoms held. In rev-vdW-DF2's tests of this slab with Cl, CO and an adatom, a finer k-mesh than the energies' moved an energy of adsorption by up to 0.01 eV (0.6%), a wider cell (where the site was the same) by 0.04 eV (2.1%), and more held layers by 0.06 eV (3.0%), where the percentages are of those energies' mean size. The clean slab has no moment in rev-vdW-DF2, but r²SCAN+rVV10 has a magnetic state that is 3 meV an atom lower, which isn't used.", "method": "Plane-wave PAW DFT in our DFT code. rev-vdW-DF2 made the structures and vibrations, from starts that learned potentials proposed, and r²SCAN+rVV10, optB88-vdW and RPBE are single points on those structures. optB88-vdW is close kin to rev-vdW-DF2, so their agreement shows little. RPBE has no dispersion, so it binds large fragments too weakly, to the slab and to each other. A star marks what is adsorbed. Energies are electronic, with no zero-point energy unless they say so. PET-MAD ran with D3 dispersion. The slab is Rh64, with its lowest 32 atoms held, in a cell of 1.01 nm² by 22.5 Å, with a dipole correction. Its k-mesh is 2×2 shifted for structures and 3×3 shifted for energies, which are extrapolated from a Gaussian smearing of 0.2 eV. Each energy had a search for lower electronic states. rev-vdW-DF2's also tested for a magnet, and the other methods have spin only where it found one. In a bond or a structure the slab's atoms are marked (s) and the layer's (l), and z is from the slab's highest atom under the layer alone. Atoms count as bonded within 1.22 times the sum of their covalent radii plus 0.1 Å, and hollows of different stacking aren't told apart. Wavenumbers are with the slab held still, so by the reduced mass the stretch of a bond to one of its atoms is too low, by up to about half where that atom is much the lighter. The layer is held still too, so the stretch of a heavy atom's bond to one of its light atoms can be several times too low. The layer's copies are spectators, and whatever the equation names is added to them. Every structure has that same count, which stay whole on the slab but are arranged anew, and its energy is taken against the layer alone, as its own search arranged it, which needn't be the lowest way. What is added can squeeze the spectators into the rest of a small cell, which can cost more than on a wide face at this coverage. Only a metal atom that is added, bare or in a complex, may bond to spectators, and not if one of its ligands is their like. Any other bond to one counts as another species, and so as another step. Whether such a layer would form, or last at a process's temperature, isn't tested here.", "the_layer_alone_in_rev-vdW-DF2": {"copies_by_their_bonds": {"F to 2 Rh": 4, "F to 1 Rh": 3, "F to 3 Rh": 3}}, "known_errors": ["Against 9 binding energies of H, O and small molecules on Ru, Rh and Ir, derived from measurements, the mean absolute error was 0.33 eV (29% of the mean size) in rev-vdW-DF2, 0.49 (43%) in r²SCAN+rVV10, 0.33 (29%) in optB88-vdW and 0.29 (25%) in RPBE. In rev-vdW-DF2, all of them were too strong. RPBE's error is mostly that of NH₃ and two alkanes, which it binds too weakly or not at all. In rev-vdW-DF2, 7 differences between them of over 0.2 eV (0.61 on average) were 25% off, and 100% had the right sign. So rev-vdW-DF2 missed our pass mark (0.2 eV and 25%, with differences under 50% off and 85% right in sign). Trends between faces are barely tested. No measured case had a halogen, a precursor or a large ligand, or was on Mo or a compound.", "That check is of clean faces. Among spectators only two values were checked, water's binding among O on Ru and CO's barrier to burning among O on Rh (with 0.44 of a layer, against the measured 0.5), and the mean absolute error was 0.18 eV (20% of the mean size) in rev-vdW-DF2, 0.33 (37%) in r²SCAN+rVV10, 0.18 (21%) in optB88-vdW and 0.27 (30%) in RPBE. These are too few for a pass.", "A lower arrangement may exist. A fragment that is no step's reactant has seldom had such a start.", "Of 161 random states and tops on covered faces, a search twice as long from another seed found one lower by over 0.1 eV for 29 (18%), by 1.12 eV at most, and only a higher one for 25. It found one for 1 of the 2 that had none.", "In 14 random cases with no spin in the narrower cells, VASP's r²SCAN+rVV10 gave the saddles' heights over their two ends within 0.008 eV of this program's on average (1.0% of their mean size), and 0.04 eV at worst."], "search": "The learned potential PET-MAD relaxed 72 starts, and then 32 changes to the lowest. Some were set aside, as it bonded to a spectator (3 starts); a spectator rose out of contact with the slab (1 start). Another learned potential relaxed the lowest again. DFT relaxed 5 of the proposed structures.", "reaction": "H2O(g) → OH* + 0.5 H2(g)", "its_energy_eV": {"covered": {"rev-vdW-DF2": 0.17, "r²SCAN+rVV10": 0.01, "optB88-vdW": 0.14, "RPBE": 0.8, "range": "0.79 eV, 282% of their mean size (0.16 eV without RPBE)", "signs": "too near zero to tell"}, "clean": {"rev-vdW-DF2": -0.02, "r²SCAN+rVV10": -0.18, "optB88-vdW": -0.05, "RPBE": 0.53}}, "rise_from_the_clean_face_eV": {"rev-vdW-DF2": 0.18, "r²SCAN+rVV10": 0.19, "optB88-vdW": 0.19, "RPBE": 0.26, "range": "0.08 eV, 39% of their mean size (0.01 eV without RPBE)", "signs": "agree"}, "in_rev-vdW-DF2": {"bonded": "O to 2 Rh", "bonded_on_the_clean_face": "O to 3 Rh", "bonds_to_the_slab_Å": {"O1–Rh(s)": [2.04, 2.04]}, "own_bonds_Å": {"O1–H2": 1.01}, "bader_charge_e": -0.25, "bader_charges_e": {"O1": -0.88, "H2": 0.63}, "work_function_eV": {"the_layer_alone": 7.8, "with_it": 7.62}, "wavenumbers_cm-1": "237 331 464 951 953 3004", "to_the_nearest_spectators_Å": ["H2–F(l) 1.65", "O1–F(l) 2.84", "O1–F(l) 2.84"], "structure_Å": "O1 0.00 0.00 1.60; H2 0.77 0.46 2.07; Rh(s) 0.80 -1.04 0.04; Rh(s) -0.53 1.22 0.06; F(l) 2.19 1.30 1.92; F(l) 2.19 -1.81 1.50; F(l) -0.49 2.79 1.51"}, "run_times": ["a search for a fragment's layers with the learned potential PET-MAD (88 atoms): 1,709 s on 16 vCPUs (AMD EPYC).", "anneals by molecular dynamics, and relaxations with a learned potential, and not DFT (74 atoms): 104 s on one shared H100.", "relaxations with a learned potential, and not DFT, 2 runs (74 to 76 atoms): 1 s each on one shared H100.", "rev-vdW-DF2 relaxation of a slab in our DFT code, 9 runs (74 to 76 atoms): 43 to 205 s each on 16 vCPUs (AMD EPYC, Intel Xeon).", "rev-vdW-DF2 single point on a slab in our DFT code, with a search for lower electronic states, 4 runs (74 to 76 atoms): 16 to 785 s each on 16 vCPUs (AMD EPYC, Intel Xeon).", "a search for a fragment's poses with the learned potential PET-MAD (66 atoms): 67 s on 16 vCPUs (AMD EPYC).", "a search for a fragment's poses among spectators with the learned potential PET-MAD (76 atoms): 258 s on 16 vCPUs (AMD EPYC).", "r²SCAN+rVV10 single point on a slab in our DFT code, with a search for lower electronic states, 2 runs (74 to 76 atoms): 117 to 150 s each on 16 vCPUs (AMD EPYC).", "optB88-vdW single point on a slab in our DFT code, with a search for lower electronic states, 2 runs (74 to 76 atoms): 38 to 88 s each on 16 vCPUs (AMD EPYC, Intel Xeon).", "RPBE single point on a slab in our DFT code, with a search for lower electronic states, 2 runs (74 to 76 atoms): 30 to 81 s each on 16 vCPUs (AMD EPYC, Intel Xeon).", "rev-vdW-DF2 force constants of an adsorbate by finite differences in our DFT code (76 atoms): 185 s on 16 vCPUs (AMD EPYC)."]}